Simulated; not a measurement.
{"formula": "CaIn7", "space_group": "Fm-3m", "property": "optical response and colour of a metal", "method": {"name": "r²SCAN", "program": "dft", "known_error": "In our tests on 21 metals, its reflectance near 633 nm missed the measured one by 4 percentage points in the median, but by 19 to 28 in copper, TiN and AuAl₂, and in an earlier test by 38 in VN."}, "notes": ["The spectrum is that of independent particles, without local fields or spin–orbit coupling. The free electrons' damping isn't calculated, but taken as 0.1 eV. The transitions between bands are smeared by 0.1 eV, and their lifetimes, which would smooth peaks and dips, are left out.", "A reflectance is a flat surface's at normal incidence, and the colour is that of its mirror reflection in daylight. They and ε are means over polarisations. The film is free-standing and has that mean ε, and the sunlight is AM1.5G. The sphere is far smaller than the wavelength, and a value for a range is a mean over photon energy.", "The lowest plasmon is taken as the first energy at which ε₁ rises through zero with an ε₂ under 2, or under 5 if that zero is sharp. The strongest peak of energy loss can lie far higher. Over 8 eV ε₁ often grazes zero, so the plasmon can be many eV wide, and another zero could have counted. Its energy hasn't been tested against measurement."], "structure": {"cell": {"a": 9.424}, "sites": [["Ca", "4a", 0, 0, 0], ["In", "4b", 0.5, 0.5, 0.5], ["In", "24d", 0, 0.25, 0.25]], "relaxed_in": "r²SCAN", "starting_structure": "a calculated one from the Alexandria database"}, "values": {"unscreened_plasma_energy_of_free_electrons_eV": 7.52, "lowest_plasmon_eV": 11.25, "interband_onset_eV": null, "reflectance_percent": {"450 nm": 85, "550 nm": 87, "633 nm": 88, "650 nm": 88}, "permittivity_at_633_nm": {"ε1": -35, "ε2": 14}, "interband_ε2": {"0.5 eV": 146, "0.75 eV": 114, "1 eV": 76, "1.25 eV": 39, "1.5 eV": 29, "2 eV": 13, "3 eV": 4.7, "5 eV": 2.4}, "plasmonic_quality_−ε1/ε2_at_633_nm": 2.4, "colour_CIELAB": {"L*": 95, "a*": 1, "b*": 1, "C*": 1}, "sunlight_absorbed_by_an_opaque_piece_percent": 12, "daylight_through_a_10_nm_film_percent": 19, "absorption_of_a_small_sphere_in_water_um2_per_um3": {"400 to 700 nm": 5.9, "700 to 1350 nm": 1.2}, "mean_interband_ε2_from_800_to_2500_nm": 76}, "ground_state": {"method": "r²SCAN", "program": "dft", "energy_above_hull_meV_per_atom": 43, "magnetic_order": "none"}, "notes_on_the_results": {"notes": ["With the transitions between bands, the lowest plasmon lies at 11.25 eV, where the mean ε₁ rises through zero and ε₂, with the free electrons' part, is 0.09.", "The mean ε₂ of the transitions between bands is already over 1 at 0.3 eV, the lowest energy that is looked at, so no onset is given. A clear window, in which it stays under 1 just above the plasmon, is looked for only where the plasmon lies under 5 eV.", "The absorption of a small sphere of it in water has no strong, clear peak between 0.5 and 5 eV, but rises to 167 μm² per μm³ by 5 eV. The sphere's plasmon needs ε₁ near −3.5 and a small ε₂."]}, "run_times": {"this_property": ["r²SCAN single point with independent-particle optics (8 atoms, 7×7×7 k-mesh, 116 bands, k·p interpolation between the k-points): 42 s on 4 vCPUs (AMD EPYC)."]}}